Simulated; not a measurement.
{"material": "amorphous SiO₂/largely crystalline HfO₂ with an oxide layer of 50% Ca and 50% Nb, at 3.6×10¹⁴ cations/cm²", "family": "thinner and thicker dipole layers between amorphous silica and largely crystalline hafnia", "design": {"dopant": "Ca", "codopant": "Nb", "share": 50, "cations": 4}, "added_cations_1e14_per_cm2": {"Ca": 1.81, "Nb": 1.81}, "method": "Learned potentials made this structure. NEP89 quenched the two films, and PET-MAD relaxed them, and then, with every mass set to 25 u, melted the middle of the stack at 5000 K, held it at 3200 K for 4.5 ps, cooled it to 1400 K in 9 ps and then to 100 K, and relaxed it. r²SCAN at 500 eV (PAW, Γ point, dipole correction) then relaxed it for up to 12 steps, towards 0.12 eV/Å. Atoms tagged 0 stayed where the potentials put them, and those tagged 2 moved as one body. The undoped stacks' and crystalline oxides' values were calculated beforehand in the DFT code, with the same PAW files. A threshold shift is the vacuum step of a blank, which is the same stack with a layer of HfO₂, less this stack's. The blank's layer has as many cations as this one. What HSE06 adds to the blank is taken from a blank with eight. No cell was tested for whether bonds still join the silica to the hafnia.", "check_against_measurements": "At this dose the method failed its check. With La, Al and Y, mean shifts from the blank were 0.165 V off, where predicting no shift gives 0.166, though the three came out in the measured order. From the stack with no layer, which wasn't the check's zero, they were 0.05 V off. The measured values were interpolated or scaled from other doses, and the other elements and quantities are unchecked at this one. No measured shift was compared for Ca. No measured shift was compared for Nb.", "limits": "There is no silicon channel, gate metal or fixed charge, and the layer was put at the interface by hand. The potentials have no explicit long-range electrostatics. PET-MAD's energies favour large dipoles more than r²SCAN's do, so it probably exaggerates differences between layers. The slab's free faces can set its gap. The melt's height is fixed by an assumed volume for each oxide, which the added thickness mostly repeats.", "note": "This is one small glass. Its step scatters from glass to glass by 0.6 to 1.2 V, depending on the layer, so only the mean of many is a prediction. A state's shares are as the DFT code divides it among the atoms, and another division would give other shares.", "zero_of_the_shifts": "The blank only adds HfO₂ to HfO₂, which should shift nothing, yet its vacuum step lies 0.21 ± 0.05 V from that of the stack with no layer, for an unknown cause. So the zero of these shifts is unsure by about that much, and those from the blank were mostly more negative than the measured ones.", "threshold_shift_of_all_cells_V": {"mean": -0.224, "standard_error": 0.067, "cells": 128, "mean_from_the_stack_with_no_layer": -0.011}, "r2SCAN": {"vacuum_step_hafnia_less_silica_eV": -1.228, "slab_gap_eV": 3.444, "highest_filled_state_shares": {"O": 0.93, "Si": 0.0, "Hf": 0.07, "Nb": 0.0, "Ca": 0.0}, "lowest_empty_state_shares": {"O": 0.31, "Si": 0.01, "Hf": 0.04, "Nb": 0.63, "Ca": 0.01}, "threshold_shift_V": -0.763, "largest_force_left_eV_per_angstrom": 0.095, "dopants": {"Ca": {"effective_coordination_number": 4.81, "oxygen_bond_angstrom": 2.333, "share_of_its_oxygens_on_Si": 0.7, "share_of_its_oxygens_on_Hf": 0.3}, "Nb": {"effective_coordination_number": 4.83, "oxygen_bond_angstrom": 1.94, "share_of_its_oxygens_on_Si": 0.27, "share_of_its_oxygens_on_Hf": 0.64}}, "Si_O_Si_bridges": 43, "oxygens_on_one_Si": 10, "O_O_bonds": 0}, "structure_from_the_learned_potentials": {"cell_angstrom": [10.5, 10.5, 28.0], "elements": "O O O Si O O O Si Si Si O O O O Si O O O O O O O O O O Si Si O O O Si Si O Si O O Si O O O Si Si Si O Si O O Si O O O O O O O O Si O Si O O Si Si O Si O Si Si O Si O O O Hf O O Hf O O Hf O O O Hf O O Hf Hf Hf O O Hf Hf O O O Hf Hf O O O O O O O Hf O Hf Hf Hf O O O O O O O Hf O O Hf O O Hf O Hf O O O Hf Hf O Hf O O O O O O O O Hf Hf O Nb Ca O Nb O O Ca O O O O", "tags": "10011101101011011000001010011010111000100000101001110010001011000011011122122111111212222111221121222212211112121222111122112111111121211222212111111111111", "positions_angstrom": [[7.122, 10.449, 17.264], [8.244, 7.063, 5.165], [1.873, 1.411, 6.984], [2.014, 3.667, 11.297], [1.671, 4.995, 12.197], [2.171, 6.226, 10.174], [1.326, 9.439, 7.253], [6.417, 5.216, 10.579], [9.965, 2.766, 9.616], [7.905, 9.722, 8.461], [7.64, 2.461, 12.907], [9.821, 8.393, 6.443], [8.766, 8.345, 11.984], [2.042, 2.532, 12.448], [4.308, 3.884, 6.374], [1.335, 7.96, 11.848], [5.823, 3.731, 10.105], [9.495, 9.501, 8.79], [7.973, 9.884, 5.25], [5.726, 4.216, 5.65], [7.394, 2.097, 5.517], [3.8, 10.243, 7.479], [9.816, 0.97, 12.943], [7.485, 3.846, 7.567], [7.276, 5.786, 9.31], [7.238, 3.66, 5.954], [0.405, 1.994, 6.734], [0.889, 3.122, 10.286], [7.381, 5.356, 11.892], [1.698, 5.361, 7.72], [5.038, 7.287, 12.128], [2.68, 9.256, 8.101], [3.376, 3.807, 10.507], [2.501, 8.997, 11.261], [9.04, 1.869, 10.587], [7.784, 0.582, 7.58], [1.443, 4.853, 6.19], [3.001, 4.612, 5.679], [2.224, 10.354, 12.086], [8.394, 4.509, 5.175], [8.338, 4.94, 8.425], [3.43, 1.327, 7.374], [1.965, 6.646, 8.659], [0.536, 7.417, 8.716], [7.471, 9.136, 11.437], [4.382, 4.26, 7.977], [9.301, 4.215, 9.457], [0.031, 8.687, 7.846], [7.431, 8.528, 7.422], [2.408, 9.464, 9.71], [3.833, 8.262, 11.671], [6.279, 8.299, 12.099], [0.649, 3.451, 6.097], [0.347, 5.81, 5.386], [7.154, 9.391, 9.835], [4.195, 2.248, 6.286], [9.213, 5.822, 5.702], [9.158, 5.789, 7.328], [2.138, 0.007, 15.592], [9.852, 1.128, 5.854], [4.911, 6.62, 13.588], [2.735, 1.14, 12.935], [8.248, 0.815, 6.026], [3.086, 7.684, 8.041], [8.273, 8.459, 6.007], [10.147, 2.132, 8.129], [1.137, 6.36, 11.435], [4.398, 3.377, 9.348], [3.798, 1.894, 8.846], [8.528, 1.386, 12.083], [10.058, 6.145, 11.388], [5.159, 6.179, 10.928], [9.238, 1.102, 20.559], [5.315, 9.939, 21.26], [9.323, 5.112, 17.75], [4.041, 2.796, 22.457], [5.514, 6.259, 20.947], [6.134, 9.201, 19.458], [9.489, 7.904, 20.141], [2.77, 5.87, 17.611], [0.641, 2.17, 19.006], [1.231, 6.782, 18.92], [8.882, 9.918, 18.899], [2.934, 7.822, 22.204], [6.491, 4.798, 17.039], [1.146, 4.472, 20.764], [5.408, 2.726, 20.917], [7.868, 1.059, 22.095], [0.477, 6.468, 20.747], [9.776, 7.359, 14.193], [6.425, 10.492, 14.475], [7.711, 8.397, 18.227], [2.694, 4.475, 22.067], [3.495, 9.777, 22.652], [8.979, 3.935, 20.248], [7.249, 6.722, 19.612], [0.076, 2.67, 21.024], [7.71, 1.08, 18.708], [6.113, 8.208, 21.749], [6.963, 6.047, 22.444], [3.9, 4.379, 20.421], [6.428, 4.445, 20.54], [10.448, 3.689, 15.88], [8.828, 9.58, 22.057], [1.24, 8.417, 21.294], [5.771, 5.578, 15.086], [6.232, 2.752, 18.733], [4.953, 3.267, 17.087], [7.581, 4.451, 18.644], [8.089, 7.681, 21.619], [4.022, 10.226, 18.038], [9.237, 2.729, 22.577], [8.624, 2.651, 17.943], [1.563, 2.805, 22.629], [1.664, 6.231, 22.508], [1.218, 0.813, 21.089], [2.882, 7.892, 17.295], [9.697, 5.925, 15.7], [0.969, 9.378, 15.675], [4.463, 6.256, 18.703], [10.325, 9.909, 20.496], [3.968, 7.849, 20.546], [1.835, 0.981, 14.284], [5.44, 10.12, 16.087], [6.252, 0.116, 22.835], [5.987, 1.839, 13.896], [3.994, 4.937, 16.276], [5.939, 8.18, 17.001], [5.716, 3.752, 14.537], [4.491, 8.277, 18.483], [2.507, 0.96, 18.623], [5.258, 1.681, 15.964], [8.0, 4.373, 21.942], [1.901, 1.074, 16.768], [6.531, 0.998, 20.53], [1.099, 9.747, 18.806], [1.592, 4.332, 18.012], [6.762, 2.812, 22.425], [9.393, 6.105, 21.954], [3.918, 1.0, 20.581], [4.119, 6.087, 22.466], [0.784, 8.212, 17.421], [2.793, 1.196, 22.228], [3.592, 2.581, 18.263], [8.8, 6.305, 12.869], [0.144, 2.831, 13.879], [3.597, 9.911, 15.303], [0.009, 3.523, 17.703], [1.025, 6.416, 16.28], [7.651, 6.104, 14.746], [10.43, 9.337, 13.425], [9.687, 4.915, 13.748], [4.304, 1.377, 12.94], [9.248, 7.698, 17.06], [7.471, 0.174, 11.923]]}, "structure_after_r2SCAN": {"cell_angstrom": [10.5, 10.5, 28.0], "elements": "O O O Si O O O Si Si Si O O O O Si O O O O O O O O O O Si Si O O O Si Si O Si O O Si O O O Si Si Si O Si O O Si O O O O O O O O Si O Si O O Si Si O Si O Si Si O Si O O O Hf O O Hf O O Hf O O O Hf O O Hf Hf Hf O O Hf Hf O O O Hf Hf O O O O O O O Hf O Hf Hf Hf O O O O O O O Hf O O Hf O O Hf O Hf O O O Hf Hf O Hf O O O O O O O O Hf Hf O Nb Ca O Nb O O Ca O O O O", "tags": "10011101101011011000001010011010111000100000101001110010001011000011011122122111111212222111221121222212211112121222111122112111111121211222212111111111111", "positions_angstrom": [[7.142, 10.618, 17.23], [8.244, 7.063, 5.165], [1.873, 1.411, 6.984], [2.039, 3.681, 11.229], [1.698, 4.969, 12.192], [2.198, 6.214, 10.165], [1.326, 9.439, 7.253], [6.451, 5.223, 10.568], [9.98, 2.783, 9.603], [7.905, 9.722, 8.461], [7.645, 2.502, 12.855], [9.821, 8.393, 6.443], [8.952, 8.451, 11.829], [2.004, 2.496, 12.312], [4.308, 3.884, 6.374], [1.558, 7.922, 11.92], [5.863, 3.729, 10.092], [9.495, 9.501, 8.79], [7.973, 9.884, 5.25], [5.726, 4.216, 5.65], [7.394, 2.097, 5.517], [3.8, 10.243, 7.479], [9.83, 1.045, 12.963], [7.485, 3.846, 7.567], [7.269, 5.807, 9.276], [7.238, 3.66, 5.954], [0.405, 1.994, 6.734], [0.928, 3.206, 10.177], [7.454, 5.381, 11.845], [1.698, 5.361, 7.72], [5.132, 7.336, 12.092], [2.68, 9.256, 8.101], [3.428, 3.832, 10.5], [2.63, 9.017, 11.264], [9.101, 1.864, 10.588], [7.784, 0.582, 7.58], [1.443, 4.853, 6.19], [3.001, 4.612, 5.679], [2.299, 10.333, 12.139], [8.394, 4.509, 5.175], [8.338, 4.94, 8.425], [3.43, 1.327, 7.374], [1.965, 6.646, 8.659], [0.536, 7.417, 8.716], [7.573, 9.153, 11.396], [4.382, 4.26, 7.977], [9.275, 4.214, 9.473], [0.031, 8.687, 7.846], [7.431, 8.528, 7.422], [2.412, 9.476, 9.719], [4.08, 8.444, 11.543], [6.537, 8.146, 12.128], [0.649, 3.451, 6.097], [0.347, 5.81, 5.386], [7.139, 9.406, 9.828], [4.195, 2.248, 6.286], [9.213, 5.822, 5.702], [9.158, 5.789, 7.328], [2.134, 0.175, 15.586], [9.852, 1.128, 5.854], [4.86, 6.752, 13.558], [2.749, 1.19, 12.916], [8.248, 0.815, 6.026], [3.086, 7.684, 8.041], [8.273, 8.459, 6.007], [10.147, 2.132, 8.129], [1.211, 6.367, 11.46], [4.433, 3.373, 9.342], [3.798, 1.894, 8.846], [8.546, 1.406, 12.081], [10.131, 6.228, 11.407], [5.194, 6.186, 10.936], [9.316, 1.261, 20.524], [5.393, 10.098, 21.224], [9.322, 5.218, 17.606], [4.119, 2.955, 22.422], [5.592, 6.418, 20.912], [6.132, 9.369, 19.403], [9.578, 8.062, 20.13], [2.724, 6.058, 17.446], [0.689, 2.331, 18.968], [1.233, 6.949, 18.853], [8.9, 10.048, 18.868], [3.012, 7.981, 22.168], [6.487, 4.944, 17.011], [1.224, 4.631, 20.729], [5.486, 2.885, 20.882], [7.946, 1.218, 22.06], [0.555, 6.627, 20.712], [9.672, 7.579, 14.155], [6.409, 10.646, 14.458], [7.673, 8.577, 18.158], [2.772, 4.634, 22.031], [3.573, 9.936, 22.617], [9.052, 4.106, 20.198], [7.279, 6.914, 19.552], [0.154, 2.829, 20.989], [7.758, 1.219, 18.681], [6.192, 8.367, 21.713], [7.041, 6.206, 22.409], [3.978, 4.538, 20.386], [6.507, 4.604, 20.505], [10.55, 3.664, 15.806], [8.906, 9.739, 22.022], [1.318, 8.576, 21.259], [5.751, 5.704, 15.049], [6.267, 2.894, 18.706], [4.939, 3.431, 17.11], [7.627, 4.572, 18.582], [8.167, 7.84, 21.583], [4.039, 10.397, 17.994], [9.315, 2.888, 22.541], [8.659, 2.791, 17.905], [1.641, 2.964, 22.594], [1.743, 6.39, 22.473], [1.296, 0.972, 21.053], [2.83, 8.097, 17.237], [9.647, 6.128, 15.652], [0.955, 9.558, 15.674], [4.391, 6.414, 18.559], [10.404, 10.068, 20.46], [4.046, 8.008, 20.51], [1.835, 1.119, 14.259], [5.431, 10.307, 16.079], [6.33, 0.275, 22.799], [5.976, 1.99, 13.875], [3.982, 5.043, 16.192], [5.91, 8.361, 16.956], [5.764, 3.929, 14.402], [4.449, 8.417, 18.432], [2.548, 1.119, 18.617], [5.267, 1.886, 15.936], [8.078, 4.532, 21.907], [1.931, 1.246, 16.762], [6.609, 1.157, 20.495], [1.125, 9.917, 18.771], [1.576, 4.532, 17.95], [6.84, 2.971, 22.39], [9.471, 6.264, 21.919], [3.996, 1.159, 20.546], [4.197, 6.246, 22.431], [0.738, 8.39, 17.411], [2.872, 1.354, 22.192], [3.583, 2.766, 18.28], [8.786, 6.483, 12.82], [0.142, 3.008, 13.74], [3.592, 10.08, 15.282], [0.057, 3.621, 17.612], [0.989, 6.61, 16.186], [7.619, 6.261, 14.686], [10.546, 9.458, 13.392], [9.712, 5.124, 13.77], [4.305, 1.496, 12.918], [9.216, 7.857, 17.008], [7.517, 0.172, 11.913]]}, "run_times": ["melt and quench of 2 cells with the learned potential PET-MAD, 64 runs (155 atoms): 2,238 to 5,243 s each on 4 vCPUs (AMD EPYC, Intel Xeon).", "r²SCAN relaxation, 128 runs (155 atoms): 98 to 640 s each on 16 vCPUs (AMD EPYC, Intel Xeon).", "HSE06 single point, 4 runs (155 atoms): 400 to 647 s each on 16 vCPUs (AMD EPYC)."]}